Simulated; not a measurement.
{"formula": "CaAlH5", "space_group": "P2_1/c", "property": "spin–orbit splittings at the band edges", "method": {"name": "r²SCAN with spin–orbit coupling", "program": "dft", "known_error": "In our tests on 11 semiconductors with no atom heavier than tellurium, r²SCAN's split-off energies were typically 5% under the measured ones (in Carrier and Wei, arXiv:cond-mat/0403409), while its gaps are usually too narrow, and its spin splittings have had only one test against measurement (Sakano et al., arXiv:1205.3005)."}, "notes": ["The bands, and so the gap, were made self-consistent with spin–orbit coupling, with no atom moved.", "The crystal has an inversion, which with time reversal keeps every level twofold, so no band's spins are split.", "Coordinates of k are in the reciprocal axes of the conventional cell.", "The remaining notes are on the crystal's structure and ground state.", "The gap in r²SCAN is typically 20 to 30% too narrow, by our tests."], "structure": {"cell": {"a": 8.309, "b": 6.901, "c": 12.346, "beta": 128.4}, "sites": [["Ca", "4e", 0.1595, 0.2296, 0.3497], ["Ca", "4e", 0.2815, 0.7693, 0.0433], ["Al", "4e", 0.2863, 0.2196, 0.6579], ["Al", "4e", 0.3059, 0.6921, 0.3106], ["H", "4e", 0.0612, 0.2137, 0.6308], ["H", "4e", 0.111, 0.7115, 0.1395], ["H", "4e", 0.1503, 0.5639, 0.3359], ["H", "4e", 0.1957, 0.6135, 0.8373], ["H", "4e", 0.2356, 0.057, 0.5381], ["H", "4e", 0.2281, 0.0979, 0.0461], ["H", "4e", 0.3842, 0.0296, 0.7875], ["H", "4e", 0.389, 0.1444, 0.3027], ["H", "4e", 0.4531, 0.6965, 0.7759], ["H", "4e", 0.4961, 0.6951, 0.4826]], "relaxed_in": "r²SCAN", "starting_structure": "a measured one from the Crystallography Open Database"}, "values": {"r²SCAN_gap_without_the_coupling_eV": 2.99, "r²SCAN_gap_with_the_coupling_eV": 2.99, "valence_top_at": "zone-boundary point k = (0.5, 0, 0)", "conduction_bottom_at": "Γ", "valence_spin_splitting_meV": 0, "valence_spin_splitting_coefficient_α_eV_Å": 0, "conduction_spin_splitting_meV": 0, "conduction_spin_splitting_coefficient_α_eV_Å": 0}, "ground_state": {"method": "r²SCAN", "program": "dft", "energy_above_hull_meV_per_atom": 0, "magnetic_order": "none"}, "notes_on_the_results": {"notes": ["Without the coupling, neither edge is a threefold level that lies clear of the other bands, so no split-off energy is given."]}, "run_times": {"this_property": ["r²SCAN+SOC single point with band energies (56 atoms, 24 k-points, with a search for the band edges over many further k-points): 28 s on 16 vCPUs (AMD EPYC)."]}}